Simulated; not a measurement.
{"formula": "Ag2BeGeSe4", "space_group": "I-4", "property": "piezoelectric response", "method": {"name": "r²SCAN, from the Berry phases and stresses of strained cells, the Born charges and the vibrations at Γ, at 0 K", "program": "dft", "known_error": "In our tests of r²SCAN on three crystals like wurtzite, d₃₃ was 2 to 20% from the measured one, and a soft crystal's coefficients, or those whose electrons' and atoms' parts largely cancel, can be much further off."}, "notes": ["The coefficients are the independent ones of one domain, in Voigt's notation, with x along a and y in the plane of a and b. e is for a held strain, and d for a free crystal.", "The remaining notes are on the crystal's structure and ground state.", "r²SCAN puts Cu's and Ag's filled d levels too high, so such a compound's gap is typically 0.6 to 1.1 eV too narrow, and can close."], "caution": "Some of these results are doubtful; see the notes after them.", "values": {"largest_longitudinal_e_C_per_m2": 0.24, "largest_longitudinal_d_pC_per_N": null, "largest_shear_d_pC_per_N": null, "size_of_hydrostatic_d_pC_per_N": 0.0, "largest_longitudinal_g_mV_m_per_N": null, "largest_thickness_coupling_k2_percent": 0.6, "largest_shear_thickness_coupling_k2_percent": null, "largest_clamped_film_e31f_C_per_m2": 0.36, "largest_harvesting_figure_GPa": 1.3, "e_C_per_m2": {"e14": 0.32, "e15": 0.0, "e31": 0.0, "e36": -0.03}, "d_pC_per_N": null, "elastic_constants_GPa": {"C11": 83.4, "C12": 51.9, "C13": 51.1, "C33": 68.0, "C44": 19.6, "C66": 30.3, "C16": -0.4}}, "structure": {"cell": {"a": 5.936, "c": 10.445}, "sites": [["Ag", "2a", 0, 0, 0], ["Ag", "2c", 0, 0.5, 0.25], ["Be", "2b", 0, 0, 0.5], ["Ge", "2d", 0, 0.5, 0.75], ["Se", "8g", 0.2023, 0.2414, 0.6182]], "relaxed_in": "r²SCAN", "starting_structure": "a calculated one from the Alexandria database"}, "ground_state": {"method": "r²SCAN", "program": "dft", "energy_above_hull_meV_per_atom": 8, "magnetic_order": "none"}, "notes_on_the_results": {"notes": ["Strain coefficients, for a free crystal, as calculated but too unsure to count: d₁₄ = 16.6, d₁₅ = 0.0, d₃₁ = 0.0 and d₃₆ = −0.8 pC/N.", "The longitudinal e is largest in size along (x, y, z) = (0.58, 0.58, 0.58), at +0.24 C/m². Of that, −0.63 comes from the electrons with the atoms held, and +0.87 from the atoms' shifts.", "A plate's most nearly longitudinal thickness vibration has a coupling k² of up to 0.6%, with the plate's normal along (x, y, z) = (0.56, 0.56, 0.61). Along it, the static permittivity with the cell held is 10.7, and the stiffness against stretching is 90 GPa. A shear thickness vibration's k² is too unsure to count as a result, since a small error in the forces would change it by more than a quarter.", "In a film that its substrate holds in the plane, the transverse coefficient e₃₁,f, which is the charge on its faces for a stretch in the plane, is up to 0.36 C/m² in size, with the film's normal along (x, y, z) = (0.53, 0.53, 0.66). The harvesting figure e₃₁,f²/ε is up to 1.3 GPa, with the normal along (x, y, z) = (0.53, 0.53, 0.66), where the film's relative permittivity is 10.7.", "The strain coefficients d are too unsure to count one by one, since together they would change by more than a quarter with C₁₁, C₂₂, … C₆₆ each 1 GPa stiffer and the vibrations stiffer by their likely error. Most of that change comes from the vibrations, the lowest of which is at 26 cm⁻¹. So stiffened, the largest longitudinal d would be 4.6 pC/N, a plate's largest voltage coefficient g would be 47.3 mV m/N and the largest shear coefficient would be 12.3 pC/N. The crystal isn't polar, so an equal pressure on all sides gives no polarisation.", "Those oversensitive figures came out as follows: the shear k² 5.3%, the largest longitudinal d 6.2 pC/N, a plate's largest g 63.4 mV m/N and the largest shear coefficient 16.6 pC/N.", "The electrons' and the atoms' parts largely cancel, so e and the figures that follow from it are rough."]}, "run_times": {"this_property": ["r²SCAN DFPT Γ-point phonons, permittivity and Born charges with their ground state (8 atoms, 128 k-points, 864-point k-mesh for the field's response in a reduced basis): 6.1 min on 16 vCPUs (AMD EPYC).", "r²SCAN single point with Berry-phase polarisation, 4 runs (8 atoms, 6×6×6 k-mesh): 31 to 63 s each on 4 vCPUs (AMD EPYC), summing to 3.1 min.", "r²SCAN single point with Berry-phase polarisation (8 atoms, 6×6×6 k-mesh): 60 s on 16 vCPUs (Intel Xeon).", "Together these used 2.1 vCPU-hours."]}}